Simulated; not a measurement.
{"material": "amorphous SiO₂", "defect": "Ge in place of Si", "method": "These results are calculated by density functional theory, in the hybrid HSE06 unless a key names another functional. The film is modelled by 6 periodic cells, with no surface, which were chosen from 12 for a low energy, a wide gap and few dangling bonds. First the learned potential PET-MAD-S 1.6 quenched them from the melt at about 80 K/ps, with springs to keep hot anions from pairing. r²SCAN then aged each by keeping whichever of over 100 local disturbances lowered it, and r²SCAN+rVV10 relaxed it to zero stress. Plain r²SCAN then relaxed its atoms once more. Each site is a random Si atom of a cell. The film only relaxes about the defect, and isn't melted or annealed with it, so an impurity that was there during growth may be bonded otherwise. Our plane-wave PAW DFT code relaxed each charge at fixed volume and spin, first in r²SCAN (500 eV) from distorted starts and from the neighbouring charges' structures, and then in HSE06 (450 eV) from the best of those, at the k-point (¼, ¼, ¼), with Γ too for the band edges. Spin–orbit coupling and zero-point motion are left out. Charged cells have Kumagai and Oba's correction, and vertical levels that of Gake et al., both in our own code, with the film's dielectric constants from perturbation theory in r²SCAN, at Γ in one to three of its cells.", "known_error": "In our tests, mostly on vacancies, H and main-group guests in oxides and nitrides, a site's thermodynamic level in HSE06 moved by 0.05 eV in VASP at the same structures (root mean square), by 0.2 in a cell four times as large, and by 0.2 with 60% more starts, which moved a mean of six sites by 0.1. Most hardly moved, and a few by 1 eV or more. Those starts moved HSE06's vertical levels by 0.4 eV, and formation energies in both HSE06 and r²SCAN by 0.2, apart from two sites in Si₃N₄. Where we compared them, HSE06's gaps of such cells lay from about 1.5 eV under measured ones (SiO₂ and AlN) to about 1 over (Nb₂O₅), so whether a level near an edge is in a real film's gap isn't settled.", "check_against_measurements": "In HSE06, eleven vertical levels in amorphous oxides were 0.9 eV from measured absorption, photoemission and detrapping energies (root mean square), which misses our bar of 0.6, though an absorption also has the attraction that these leave out. The error in a change was 1.2 eV, against 2.1 for predicting none. HSE06's thermodynamic levels in two silicate glasses failed against redox potentials in melts: under 80% of pairs were in order, and changes were worse than predicting none. A melt compensates each charge and these cells don't, and the errors follow the defect's charge, by about 1 eV for each unit.", "warnings": ["Some of these results are doubtful; see the notes after them."], "definitions": "A level is the Fermi level at which two relaxed charges are equal in energy, whatever barrier lies between them. A vertical level keeps the atoms of its first charge, and has no attraction between electron and hole. Each method's edges are its own highest filled and lowest empty levels of the same cell with nothing added. They can be tail states, and they and the film's own traps can lie on the miscoordinated atoms that a fast quench leaves. U is the level at which a charge gains an electron less that at which it loses one. It is given only at sites where every carrier is on or beside the defect, and the spin on the Ge changes in both steps with no bond between anions made or broken, so its mean needn't be the difference of the mean levels. A carrier counts as spread if under about half of it lies in a sphere of 15 atoms' volume. So small a cell can't hold a shallow, hydrogen-like state. A state with no unpaired electron is spin-restricted. Each method has its own state of each charge, which is the lowest that it found, except that one with a spread carrier has to be 0.7 eV lower to count, and one with a carrier trapped elsewhere 0.5 eV. Charges that weren't tried can be lower, as the film itself can trap further carriers. A bond is any contact within 0.45 Å of the covalent radii's sum that no third atom bridges at over 80°. Formation energies have the Fermi level at the method's own valence edge, and exchange atoms with Ge and Si. They leave out what the glass itself gained, where undoing the defect shows a gain. If the Ge held all the change, its formal valence would be the charge plus 4. An atom's spin or share is that in its Voronoi cell.", "charges_tried": ["+1", "0", "−1", "−2"], "site": "3 of 6", "place_angstrom": [3.26, 3.78, 8.63], "bonds_of_the_Si_that_was_there_in_r2scan": "O at 1.61, O at 1.61, O at 1.61, O at 1.61 Å", "the_host_cells_atoms_by_number_of_bonds_in_r2scan": {"O": {"2": 72}, "Si": {"4": 36}}, "structure_before_relaxing_made_from_the_r2scan_host": {"lattice_angstrom": [[11.573, 0.278, -0.173], [0.278, 11.647, -0.398], [-0.173, -0.398, 12.012]], "positions_angstrom": {"O1": [11.55, 1.8, 0.83], "O2": [6.22, 11.76, 7.34], "O3": [9.06, 4.94, 7.55], "O4": [9.46, 1.67, 4.5], "O5": [2.82, 9.29, 10.07], "O6": [7.83, 0.16, 9.58], "O7": [5.97, 9.45, 3.18], "O8": [5.04, 8.09, 9.3], "O9": [9.36, 8.62, 0.98], "O10": [10.92, 0.62, 6.37], "O11": [7.13, 5.08, 9.16], "O12": [0.29, 8.32, 0.13], "O13": [6.18, 2.17, 6.28], "O14": [11.46, 4.52, 8.47], "O15": [6.84, 6.25, 6.73], "O16": [9.42, 6.23, 2.07], "O17": [9.95, 2.42, 8.13], "O18": [7.97, 3.73, 5.26], "O19": [4.25, 6.67, 6.3], "O20": [4.4, 7.66, 2.12], "O21": [3.64, 11.32, 11.55], "O22": [7.16, 9.54, 8.37], "O23": [1.06, 10.72, 11.32], "O24": [9.03, 8.34, 3.58], "O25": [0.81, 1.28, 8.5], "O26": [10.84, 4.31, 1.14], "O27": [2.21, 3.88, 9.85], "O28": [11.27, 8.5, 5.04], "O29": [9.69, 3.98, 3.41], "O30": [7.28, 8.12, 10.61], "O31": [9.84, 0.25, 11.17], "O32": [7.1, 7.46, 2.0], "O33": [9.38, 9.54, 9.69], "O34": [6.67, 11.41, 4.75], "O35": [1.03, 6.26, 1.43], "O36": [5.77, 2.05, 1.22], "O37": [2.91, 9.65, 0.79], "O38": [0.55, 5.64, 10.83], "O39": [10.62, 11.47, 8.32], "O40": [3.7, 2.53, 2.79], "O41": [3.81, 9.52, 7.5], "O42": [4.88, 0.26, 3.14], "O43": [10.87, 10.9, 0.81], "O44": [11.3, 9.16, 2.58], "O45": [2.97, 0.24, 9.46], "O46": [2.83, 4.79, 7.46], "O47": [3.2, 2.32, 7.94], "O48": [2.83, 7.27, -0.07], "O49": [8.33, 0.5, 6.56], "O50": [5.54, 6.06, 10.92], "O51": [5.14, 8.74, -0.09], "O52": [2.07, 9.24, 5.57], "O53": [10.55, 3.68, 5.95], "O54": [6.18, 2.53, 3.71], "O55": [4.28, 10.4, 4.9], "O56": [2.76, 7.27, 8.41], "O57": [4.34, 1.89, 10.96], "O58": [8.51, 7.28, 8.47], "O59": [1.81, 7.33, 3.75], "O60": [1.57, 6.69, 6.22], "O61": [5.64, 11.17, 9.85], "O62": [9.91, 10.68, 4.3], "O63": [0.06, 3.0, 11.02], "O64": [4.72, 4.18, 9.17], "O65": [2.75, 4.99, 2.92], "O66": [5.87, 7.0, 4.3], "O67": [11.7, 5.56, 3.37], "O68": [1.82, 3.33, 1.11], "O69": [5.49, 4.56, 5.28], "O70": [2.43, 0.01, 6.89], "O71": [6.23, 3.59, 11.29], "O72": [4.28, 4.17, 0.85], "Si73": [10.28, 3.91, 7.55], "Si74": [9.55, 11.15, 9.48], "Si75": [2.54, 10.13, 11.44], "Si76": [1.23, 6.99, 0.02], "Si77": [10.85, 9.31, 1.02], "Si78": [2.36, 0.97, 8.18], "Si79": [3.82, 8.29, 0.74], "Si80": [5.73, 7.65, 10.69], "Si81": [1.28, 7.89, 5.18], "Si82": [9.57, 0.42, 5.51], "Si83": [10.37, 9.19, 3.91], "Si84": [8.11, 8.6, 9.3], "Si85": [7.85, 5.89, 7.96], "Si86": [3.59, 8.6, 8.82], "Si87": [5.63, 6.13, 5.65], "Si88": [6.75, 11.07, 8.69], "Si89": [8.7, 7.67, 2.13], "Si90": [5.91, 4.7, 10.13], "Si91": [0.65, 4.19, 10.08], "Si92": [2.87, 6.34, 7.09], "Si93": [5.47, 10.8, 3.89], "Si94": [10.89, 1.11, 7.92], "Si95": [5.82, 7.87, 2.92], "Si96": [3.24, 10.19, 6.12], "Si97": [6.72, 0.65, 6.44], "Si98": [4.03, 0.35, 10.66], "Si99": [0.32, 3.05, 0.6], "Si100": [9.45, 3.27, 4.8], "Si101": [10.43, 5.05, 2.49], "Si102": [5.29, 3.13, 0.09], "Si103": [1.47, 5.98, 2.95], "Si104": [3.12, 3.77, 1.92], "Si105": [5.14, 1.8, 2.71], "Si106": [6.44, 3.27, 5.12], "Si107": [11.2, 0.36, 0.21], "Ge108": [3.26, 3.78, 8.63]}}, "gap_in_hse06_ev": 7.48, "gap_in_r2scan_ev": 6.37, "levels": [{"charges": "+1/0", "above_valence_edge_in_hse06_ev": -0.4, "below_conduction_edge_in_hse06_ev": 7.88, "notes_on_hse06": ["Here it lies below the valence edge, so charge +1 is at best metastable.", "Here the spin changes on the atoms beside the Ge, and hardly on the Ge itself."]}, {"charges": "0/−1", "above_valence_edge_in_hse06_ev": 6.7, "below_conduction_edge_in_hse06_ev": 0.78, "above_valence_edge_in_r2scan_ev": 5.63}, {"charges": "−1/−2", "above_valence_edge_in_hse06_ev": 6.69, "below_conduction_edge_in_hse06_ev": 0.78, "above_valence_edge_in_r2scan_ev": 5.81}, {"charges": "0/−2", "above_valence_edge_in_hse06_ev": 6.7, "below_conduction_edge_in_hse06_ev": 0.78, "above_valence_edge_in_r2scan_ev": 5.72}], "vertical_levels": [{"from_charge": "+1", "to_charge": "0", "above_valence_edge_in_hse06_ev": 1.16, "below_conduction_edge_in_hse06_ev": 6.32}, {"from_charge": "−1", "to_charge": "0", "above_valence_edge_in_hse06_ev": 3.87, "below_conduction_edge_in_hse06_ev": 3.61}, {"from_charge": "−1", "to_charge": "−2", "above_valence_edge_in_hse06_ev": 8.4, "below_conduction_edge_in_hse06_ev": -0.92, "notes_on_hse06": ["Here it lies within the conduction band."]}, {"from_charge": "−2", "to_charge": "−1", "above_valence_edge_in_hse06_ev": 4.84, "below_conduction_edge_in_hse06_ev": 2.64}], "u_by_charge_in_hse06_ev": {"−1": -0.01}, "states_in_hse06": [{"charge": "+1", "unpaired_electrons": 1, "carriers": "on or beside the defect", "correction_included_in_hse06_ev": 0.44, "bonds_of_the_added_Ge": "O at 1.70, O at 1.70, O at 1.71, O at 1.84 Å", "atoms_with_most_spin": [{"atom": "O46", "spin": 0.6, "from_the_added_atom_angstrom": 1.8, "bonds": "Si at 1.64, Ge at 1.84 Å"}, {"atom": "O19", "spin": 0.31, "from_the_added_atom_angstrom": 3.7, "bonds": "Si at 1.63, Si at 1.67 Å"}], "other_minima": [{"uncorrected_energy_over_this_in_hse06_ev": -0.17, "unpaired_electrons": 1, "carriers": "some trapped elsewhere in the film"}], "unpaired_electrons_tried_in_either_method": [1], "starts": {"HSE06": 3, "r²SCAN": 9}, "largest_force_ev_per_angstrom": 0.025, "relaxed_positions_of_atoms_that_moved_over_0.15_angstrom": {"O3": [9.19, 5.03, 7.5], "O11": [7.34, 5.09, 9.22], "O19": [4.27, 6.48, 6.38], "O27": [2.28, 4.02, 9.91], "O46": [2.93, 4.82, 7.34], "O47": [3.16, 2.25, 7.77], "O64": [5.01, 4.14, 9.01], "Si90": [6.07, 4.7, 10.12], "Ge108": [3.41, 3.67, 8.68]}}, {"charge": "0", "unpaired_electrons": 0, "lowest_of_the_charges_tried_at_fermi_levels": "below 6.70 eV", "formation_energy_in_r2scan_ev": 4.01, "bonds_of_the_added_Ge": "O at 1.72, O at 1.72, O at 1.72, O at 1.72 Å", "unpaired_electrons_tried_in_either_method": [0], "starts": {"HSE06": 1, "r²SCAN": 8}, "largest_force_ev_per_angstrom": 0.023, "relaxed_positions_of_atoms_that_moved_over_0.15_angstrom": {"O47": [3.2, 2.22, 7.82], "O64": [4.87, 4.18, 9.09]}}, {"charge": "−1", "unpaired_electrons": 1, "carriers": "on or beside the defect", "formation_energy_in_r2scan_ev": 9.64, "correction_included_in_hse06_ev": 0.38, "bonds_of_the_added_Ge": "O at 1.78, O at 1.81, O at 1.90, O at 1.91 Å", "atoms_with_most_spin": [{"atom": "Ge108", "spin": 0.52}, {"atom": "O64", "spin": 0.17, "from_the_added_atom_angstrom": 1.9, "bonds": "Si at 1.58, Ge at 1.91 Å"}, {"atom": "O47", "spin": 0.15, "from_the_added_atom_angstrom": 1.9, "bonds": "Si at 1.58, Ge at 1.90 Å"}], "unpaired_electrons_tried_in_either_method": [1], "starts": {"HSE06": 1, "r²SCAN": 15}, "largest_force_ev_per_angstrom": 0.019, "relaxed_positions_of_atoms_that_moved_over_0.15_angstrom": {"O1": [11.39, 1.79, 0.81], "O4": [9.28, 1.7, 4.57], "O7": [5.94, 9.46, 3.36], "O11": [6.95, 4.96, 9.14], "O13": [6.45, 2.25, 6.33], "O16": [9.29, 6.14, 2.17], "O18": [7.94, 3.92, 5.04], "O27": [2.16, 3.48, 9.79], "O28": [11.4, 8.6, 5.01], "O29": [9.83, 3.82, 3.35], "O30": [7.29, 8.57, 10.67], "O33": [9.45, 9.51, 9.51], "O34": [6.71, 11.54, 4.7], "O38": [0.75, 5.54, 10.77], "O40": [3.6, 2.42, 2.75], "O41": [3.96, 9.52, 7.55], "O43": [10.84, 10.82, 0.69], "O45": [2.99, 0.4, 9.43], "O47": [3.04, 2.22, 7.5], "O49": [8.38, 0.34, 6.58], "O50": [6.13, 6.3, 11.2], "O51": [5.17, 8.88, -0.01], "O52": [2.31, 9.09, 5.51], "O54": [6.03, 2.54, 3.78], "O55": [4.33, 10.6, 5.04], "O57": [4.54, 1.89, 10.92], "O58": [8.35, 7.2, 8.66], "O62": [10.01, 10.73, 4.2], "O64": [4.4, 4.87, 9.84], "O70": [2.18, -0.22, 7.02], "O71": [6.24, 3.72, 11.46], "Si80": [5.87, 7.83, 10.82], "Si85": [7.73, 5.84, 8.04], "Si90": [5.89, 4.92, 10.38], "Si91": [0.71, 4.06, 10.02], "Ge108": [3.55, 3.65, 8.64]}}, {"charge": "−2", "unpaired_electrons": 0, "carriers": "on or beside the defect", "lowest_of_the_charges_tried_at_fermi_levels": "above 6.70 eV", "formation_energy_in_r2scan_ev": 15.46, "correction_included_in_hse06_ev": 1.64, "bonds_of_the_added_Ge": "O at 1.87, O at 1.92, O at 2.03 Å", "unpaired_electrons_tried_in_either_method": [0, 2], "starts": {"HSE06": 1, "r²SCAN": 26}, "largest_force_ev_per_angstrom": 0.023, "relaxed_positions_of_atoms_that_moved_over_0.15_angstrom": {"O1": [11.35, 1.75, 0.74], "O2": [6.53, 11.87, 7.35], "O3": [8.93, 4.91, 7.72], "O4": [9.65, 1.96, 4.29], "O5": [3.01, 9.36, 10.1], "O6": [7.81, -0.02, 9.87], "O7": [5.67, 9.43, 3.36], "O8": [5.13, 7.98, 9.4], "O10": [10.97, 0.84, 6.24], "O11": [6.81, 4.87, 9.1], "O13": [5.98, 2.02, 6.07], "O14": [11.36, 4.5, 8.58], "O16": [9.49, 6.39, 1.98], "O18": [7.89, 3.61, 5.43], "O19": [4.17, 6.58, 6.39], "O21": [3.74, 11.46, 11.48], "O22": [7.25, 9.54, 8.21], "O23": [1.23, 10.74, 11.42], "O24": [9.24, 8.5, 3.58], "O25": [0.54, 0.88, 8.77], "O26": [10.65, 4.14, 1.36], "O27": [2.12, 3.38, 9.84], "O28": [11.54, 8.85, 4.92], "O29": [9.4, 4.46, 3.64], "O30": [7.3, 8.67, 10.66], "O31": [10.22, 0.16, 10.72], "O32": [7.15, 7.63, 2.22], "O33": [9.52, 9.41, 9.48], "O34": [6.83, 11.22, 4.78], "O37": [3.08, 9.75, 0.84], "O38": [0.77, 5.59, 10.74], "O39": [10.18, 11.37, 7.85], "O41": [4.06, 9.52, 7.54], "O42": [5.02, 0.31, 3.22], "O43": [10.75, 10.87, 0.47], "O44": [11.41, 9.32, 2.39], "O45": [2.98, 0.46, 9.36], "O46": [2.52, 4.88, 7.66], "O47": [2.45, 2.21, 7.38], "O49": [8.41, 0.81, 6.23], "O50": [6.39, 6.32, 11.16], "O52": [2.55, 9.04, 5.37], "O53": [10.46, 3.83, 6.03], "O54": [6.2, 2.69, 3.6], "O55": [4.33, 10.84, 5.14], "O56": [2.73, 7.46, 8.39], "O57": [4.63, 1.88, 10.83], "O58": [8.25, 7.14, 8.72], "O61": [5.55, 11.08, 9.65], "O62": [10.08, 10.93, 4.06], "O63": [-0.1, 3.14, 11.18], "O64": [4.31, 5.05, 10.09], "O68": [1.63, 3.18, 1.3], "O70": [2.01, -0.4, 7.12], "O71": [6.23, 3.77, 11.51], "O72": [4.09, 4.01, 0.8], "Si74": [9.57, 11.03, 9.3], "Si75": [2.73, 10.2, 11.46], "Si77": [10.85, 9.31, 0.87], "Si78": [2.04, 0.9, 8.12], "Si80": [5.94, 7.8, 10.8], "Si81": [1.45, 7.92, 5.1], "Si82": [9.71, 0.67, 5.26], "Si83": [10.57, 9.42, 3.77], "Si85": [7.64, 5.77, 8.08], "Si86": [3.74, 8.6, 8.86], "Si89": [8.76, 7.8, 2.18], "Si90": [5.82, 4.96, 10.42], "Si91": [0.73, 4.06, 10.08], "Si92": [2.75, 6.34, 7.2], "Si94": [10.72, 1.05, 7.83], "Si98": [4.07, 0.43, 10.5], "Si99": [0.15, 3.03, 0.68], "Si100": [9.39, 3.46, 4.87], "Si104": [3.01, 3.64, 1.94], "Si107": [11.26, 0.33, 0.02], "Ge108": [3.5, 3.53, 8.51]}}], "notes_on_the_results": {"warnings": ["HSE06 often shares a hole between two O in silica, as at five of our six sites of Al there, where spin resonance finds it on one."]}}